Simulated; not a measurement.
{"material": "amorphous Si₇₄Ti₂₁Ge₅ oxide", "family": "silicate glasses and oxynitrides", "design": {"base": "Si", "second": "Ti", "second_percent": 21, "third": "Ge", "third_percent": 5, "fourth": null, "fourth_percent": 0, "nitrogen": 0}, "nominal_atomic_percent": {"Ge": 1.67, "O": 66.67, "Si": 24.67, "Ti": 7.0}, "method": "One cell of this glass, which learned potentials quenched from the melt and DFT then relaxed. One cell's values scatter about the glass's. Springs kept the hot anions from pairing. So fast a quench leaves more disorder than a real glass has, and the composition may really crystallise or unmix. VASP then calculated the cells in r²SCAN+rVV10 at one k-point, without spin. A cell counts as relaxed if no force is over 0.15 eV/Å. A learned potential proposes how the ions follow a strain or a field, and directions in which it slides are pinned. That can leave one cell's modulus a fifth too high. The moduli are Voigt's averages, an upper bound. Neighbours are counted within 1.32 times the cation's usual distance to its three nearest anions, and their means are over the cations. The mean bond length averages each kind of bond's median. The formation energy is from the elements' crystals and molecules, whose runs had their own cutoff and k-meshes, with no correction. The electrons' responses are plain r²SCAN's. The spectrum is of independent electrons on a finer mesh, with the empty bands raised by HSE06's shift. Tauc's line is fitted where α is 30,000 to 200,000 per cm, and no gap is given where it ends well below the cells' lowest transitions. The index is at 633 nm, from ε∞ in a finite field, with that spectrum's dispersion.", "check_against_measurements": {"summary": "Against measurements on dense films and bulk glasses of oxides and oxynitrides, this method's mean error, and its root-mean-square error in a change, were: density 1% low and 5% (45 cases); Young's modulus 18% low and 21% (29 cases); index 1% high and 3% (34 cases); dielectric constant κ 3% low and 37% (76 cases); Tauc gap 13% low and 23% (31 cases, and 1 with no value). Over amorphous materials of all sorts, they were 1% high and 2% for 50 bond lengths, and 1% high and 13% for 53 coordination numbers. No formation energy or thermal conductivity was compared.", "properties": {"density": {"bar": "met", "least_change_taken_as_resolved": "12%"}, "Young's modulus": {"bar": "missed, with an error in a change of 21% (23% among films), against a bar of 11% and 64% for predicting no change", "least_change_taken_as_resolved": "26%"}, "refractive index": {"bar": "missed, with an error in a change of 4.1% among films, against a bar of 3.5% and 19% for predicting no change", "least_change_taken_as_resolved": "7%"}, "dielectric constant κ": {"bar": "missed, with an error in a change of 37% (45% among films), against a bar of 15% and 90% for predicting no change", "least_change_taken_as_resolved": "57%"}, "Tauc gap": {"bar": "missed, with an error in a change of 23%, against a bar of 9% and 39% for predicting no change", "least_change_taken_as_resolved": "26%"}, "mean bond length": {"bar": "missed, with an error in a change of 2.7% among films, against a bar of 2% and 22% for predicting no change", "least_change_taken_as_resolved": "4%"}, "mean coordination number": {"bar": "missed, with an error in a change of 13% (15% among films), against a bar of 10% and 69% for predicting no change", "least_change_taken_as_resolved": "17%"}}}, "atoms_in_the_cell": {"Ge": 2, "O": 68, "Si": 25, "Ti": 7}, "density_g_per_cm3": 2.318, "youngs_modulus_gpa": 47.114, "mean_coordination": 4.059, "mean_bond_length_angstrom": 1.673, "formation_energy_ev_per_atom": -2.921, "static_dielectric_constant": 4.865, "refractive_index": 1.561, "tauc_gap_ev": 4.96, "bulk_modulus_gpa": 21.341, "shear_modulus_gpa": 20.809, "electronic_dielectric_constant": 2.387, "hse06_gap_between_levels_at_gamma_ev": 5.295, "failures": [], "structure_from_the_learned_potential": {"cubic_cell_side_angstrom": 11.771, "positions_angstrom": {"Ge": [[7.171, 4.008, 4.726], [6.554, 4.36, 1.895]], "O": [[0.011, 0.365, 7.076], [7.329, 5.266, 0.585], [7.065, 11.598, 3.635], [1.736, 4.166, 1.068], [7.608, 8.241, 0.473], [3.419, 8.852, 7.326], [4.146, 11.382, 8.096], [7.916, 0.185, 1.003], [6.68, 5.143, 3.417], [7.889, 3.119, 1.521], [4.443, 10.545, 3.913], [2.086, 0.043, 3.517], [2.553, 3.195, 3.353], [8.931, 7.204, 2.428], [8.894, 4.202, 4.791], [5.568, 0.927, 1.187], [4.107, 1.342, 4.531], [0.264, 8.444, 10.171], [5.637, 6.055, 9.738], [4.195, 4.116, 5.042], [11.449, 7.111, 1.562], [7.25, 2.888, 9.496], [1.79, 10.665, 8.341], [2.336, 2.537, 5.906], [11.254, 11.283, 9.52], [10.384, 5.37, 6.497], [3.102, 0.991, 10.343], [3.566, 6.189, 7.195], [6.029, 10.241, 11.759], [9.258, 9.751, 1.91], [2.831, 11.08, 5.896], [6.902, 8.853, 2.885], [1.087, 5.907, 11.049], [10.817, 5.092, 9.029], [11.398, 11.34, 2.78], [3.623, 5.525, 11.427], [3.146, 1.996, 1.055], [6.823, 8.4, 9.832], [6.474, 4.58, 6.228], [6.459, 0.63, 10.486], [5.165, 2.801, 11.142], [9.272, 3.399, 8.121], [6.551, 7.18, 7.526], [11.442, 9.523, 7.641], [3.362, 7.379, 9.543], [9.574, 1.498, 9.899], [0.399, 1.747, 10.465], [2.213, 3.592, 10.307], [0.171, 1.51, 4.638], [4.955, 1.946, 8.68], [10.627, 5.948, 3.882], [11.724, 3.256, 7.206], [8.514, 6.822, 5.32], [4.999, 7.804, 11.594], [1.266, 7.424, 7.946], [8.23, 6.114, 9.244], [2.218, 1.748, 8.334], [9.328, 1.111, 2.897], [5.054, 3.515, 1.819], [6.886, 2.467, 3.996], [10.591, 0.186, 0.181], [0.747, 1.836, 2.077], [6.758, 9.374, 5.598], [9.189, 3.822, 10.933], [10.304, 7.508, 8.458], [5.409, 6.874, 5.087], [10.101, 6.66, 10.98], [9.89, 4.941, 1.494]], "Si": [[8.85, 2.906, 9.604], [3.051, 10.421, 7.356], [9.819, 6.318, 9.422], [3.387, 11.632, 4.453], [2.015, 2.81, 1.901], [9.604, 5.63, 5.112], [2.895, 7.437, 7.985], [6.843, 6.941, 9.091], [10.572, 4.262, 7.654], [6.348, 8.697, 11.368], [8.699, 4.312, 0.61], [6.535, 11.759, 0.198], [4.387, 6.678, 10.582], [5.964, 2.074, 9.936], [10.265, 6.309, 2.339], [1.88, 2.058, 9.955], [0.206, 10.957, 8.121], [3.658, 0.983, 8.778], [11.75, 8.226, 8.56], [4.703, 2.271, 0.823], [0.624, 0.724, 3.284], [8.19, 8.54, 1.947], [2.172, 4.781, 11.408], [10.88, 0.735, 10.484], [3.347, 2.787, 4.691]], "Ti": [[11.726, 7.2, 11.506], [6.223, 10.113, 4.007], [6.934, 7.597, 5.806], [0.721, 1.877, 6.332], [9.883, 11.454, 1.772], [4.838, 5.47, 6.046], [7.621, 1.316, 2.719]]}}, "structure_relaxed_by_dft": {"cubic_cell_side_angstrom": 11.761, "positions_angstrom": {"Ge": [[7.19, 3.979, 4.767], [6.561, 4.351, 1.92]], "O": [[0.043, 0.359, 7.023], [7.327, 5.266, 0.605], [7.089, 11.546, 3.63], [1.707, 4.178, 1.068], [7.619, 8.232, 0.451], [3.44, 8.847, 7.327], [4.144, 11.394, 8.099], [7.903, 0.196, 1.004], [6.718, 5.116, 3.451], [7.891, 3.105, 1.525], [4.428, 10.528, 3.865], [2.061, 0.051, 3.519], [2.523, 3.198, 3.358], [8.911, 7.183, 2.428], [8.914, 4.186, 4.845], [5.54, 0.911, 1.184], [4.116, 1.337, 4.476], [0.25, 8.469, 10.158], [5.631, 6.017, 9.729], [4.224, 4.092, 5.016], [11.435, 7.13, 1.572], [7.24, 2.925, 9.492], [1.789, 10.648, 8.321], [2.359, 2.49, 5.901], [11.23, 11.291, 9.468], [10.406, 5.403, 6.508], [3.095, 1.008, 10.345], [3.574, 6.177, 7.189], [6.039, 10.229, 11.728], [9.229, 9.739, 1.924], [2.865, 11.07, 5.884], [6.873, 8.811, 2.875], [1.067, 5.93, 11.03], [10.827, 5.092, 9.043], [11.377, 11.317, 2.773], [3.606, 5.518, 11.426], [3.133, 2.015, 1.063], [6.81, 8.367, 9.8], [6.471, 4.549, 6.264], [6.444, 0.659, 10.478], [5.172, 2.827, 11.162], [9.27, 3.424, 8.112], [6.542, 7.131, 7.502], [11.43, 9.507, 7.612], [3.374, 7.375, 9.537], [9.549, 1.509, 9.895], [0.382, 1.749, 10.461], [2.188, 3.603, 10.298], [0.142, 1.542, 4.608], [4.934, 1.99, 8.685], [10.623, 5.944, 3.884], [11.73, 3.27, 7.207], [8.504, 6.813, 5.316], [5.011, 7.782, 11.586], [1.276, 7.42, 7.944], [8.229, 6.09, 9.238], [2.201, 1.759, 8.329], [9.338, 1.117, 2.877], [5.063, 3.494, 1.868], [6.91, 2.438, 4.03], [10.575, 0.153, 0.161], [0.724, 1.838, 2.057], [6.718, 9.363, 5.591], [9.191, 3.838, 10.925], [10.297, 7.495, 8.456], [5.405, 6.841, 5.079], [10.101, 6.666, 10.988], [9.889, 4.934, 1.505]], "Si": [[8.841, 2.927, 9.594], [3.066, 10.417, 7.351], [9.816, 6.311, 9.431], [3.383, 11.62, 4.427], [1.99, 2.822, 1.899], [9.611, 5.633, 5.124], [2.907, 7.43, 7.979], [6.834, 6.901, 9.072], [10.579, 4.28, 7.654], [6.352, 8.681, 11.339], [8.697, 4.307, 0.618], [6.524, 11.754, 0.191], [4.388, 6.658, 10.577], [5.954, 2.111, 9.934], [10.259, 6.307, 2.341], [1.862, 2.065, 9.95], [0.208, 10.945, 8.083], [3.648, 1.007, 8.776], [11.743, 8.218, 8.547], [4.695, 2.275, 0.844], [0.599, 0.731, 3.269], [8.171, 8.516, 1.938], [2.147, 4.794, 11.397], [10.856, 0.734, 10.459], [3.351, 2.777, 4.674]], "Ti": [[11.718, 7.237, 11.509], [6.203, 10.079, 3.993], [6.914, 7.586, 5.786], [0.704, 1.894, 6.297], [9.866, 11.432, 1.758], [4.842, 5.442, 6.05], [7.626, 1.301, 2.737]]}}, "run_times": ["melt and quench on the learned potential PET-MAD-S 1.6 (with VASP's single points, to correct its pressure), 6 runs (99 to 102 atoms): 4,801 to 10,071 s each on 4 vCPUs (AMD EPYC).", "r²SCAN+rVV10 relaxation in VASP, 6 runs (99 to 102 atoms): 444 to 1,312 s each on 16 vCPUs (AMD EPYC).", "r²SCAN response to a field in VASP, 4 runs (99 to 102 atoms): 1,131 to 2,720 s each on 16 vCPUs (AMD EPYC).", "r²SCAN+rVV10 force constants in VASP, 4 runs (99 to 102 atoms): 730 to 1,792 s each on 16 vCPUs (AMD EPYC, Intel Xeon).", "r²SCAN+rVV10 elastic constants in VASP, 6 runs (99 to 102 atoms): 1,457 to 2,369 s each on 16 vCPUs (AMD EPYC, Intel Xeon).", "HSE06 levels in VASP, 4 runs (99 to 102 atoms): 135 to 252 s each on 16 vCPUs (AMD EPYC, Intel Xeon).", "r²SCAN optical spectrum in VASP, 4 runs (99 to 102 atoms): 304 to 848 s each on 16 vCPUs (AMD EPYC).", "r²SCAN response to a field in VASP (again, by damped steps, as the Born charges had missed their sum rule) (99 atoms): 2,558 s on 16 vCPUs (AMD EPYC)."]}